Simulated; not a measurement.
{"formula": "Nb6MnFe", "space_group": "I4/mmm", "property": "plasma frequency and Fermi velocity", "method": {"name": "r²SCAN", "program": "The DFT code and BoltzTraP2 26.3.1", "known_error": "In our tests on 28 metals, its plasma frequencies missed the measured ones by 13% in the median and were mostly too high, most of all in the magnets Fe and FeSn, at 1.7 and 2.6 times the measured."}, "notes": ["BoltzTraP2 interpolated the bands from 528 irreducible k-points. The sums over the Fermi surface are at 300 K, without spin–orbit coupling. The plasma frequency is Drude's, unscreened. All electrons are taken to have one mean free path λ, which isn't calculated. Correlations that make electrons heavier are left out.", "These are the figures of the magnetic order that is given, and can change much with that order.", "The remaining notes are on the crystal's structure and ground state.", "r²SCAN puts the magnetic metals Cr, Fe and Co too low in energy beside many of their compounds, so one that has been made can seem unstable, most of all where that element is among its competing phases.", "r²SCAN can give a metal moments that are too large, or that the real one lacks, and can choose the wrong order."], "values": {"plasma_frequency_eV": 4.64, "rms_fermi_velocity_1e5_m_per_s": 3.95, "resistivity_times_mean_free_path_1e-16_ohm_m2": 9.67, "lowest_plasma_frequency_eV": 3.4, "highest_plasma_frequency_eV": 5.15, "resistivity_times_mean_free_path_along_best_axis_1e-16_ohm_m2": 7.92, "resistivity_times_mean_free_path_along_worst_axis_1e-16_ohm_m2": 17.4}, "structure": {"cell": {"a": 4.568, "c": 12.764}, "sites": [["Nb", "4e", 0, 0, 0.2475], ["Nb", "8g", 0, 0.5, 0.1205], ["Mn", "2a", 0, 0, 0], ["Fe", "2b", 0, 0, 0.5]], "relaxed_in": "r²SCAN", "starting_structure": "a calculated one from the Alexandria database"}, "ground_state": {"method": "r²SCAN", "program": "dft", "energy_above_hull_meV_per_atom": 73, "magnetic_order": "antiferromagnetic"}, "notes_on_the_results": {"notes": ["The plasma frequency is 5.15 eV in the ab plane and 3.40 along c, with a root mean square of 4.64. On their own k-mesh, these sums have 0.88 states per eV and atom at the Fermi level.", "The resistivity times λ is 7.92 × 10⁻¹⁶ Ω m² in the ab plane and 17.4 along c, with a harmonic mean of 9.67."]}, "run_times": {"this_property": ["r²SCAN single point with band energies, 8 runs (16 atoms, 392 k-points, spin-polarised): from 29 s (bands at 40 k-points) to 1.9 min (bands at 320 k-points) on 16 vCPUs (AMD EPYC), summing to 8.3 min.", "BoltzTraP2, band interpolation and Boltzmann transport, 4 runs (16 atoms, 28 bands): from 5 s (40 irreducible k-points) to 11 s (528 irreducible k-points) on 4 vCPUs (AMD EPYC), summing to 30 s.", "Together these used 2.2 vCPU-hours."]}}